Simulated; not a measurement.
{"formula": "Na2BeSi2O6", "space_group": "Fdd2", "property": "orbital make-up of the electronic states", "method": {"name": "r²SCAN, with Löwdin's projections of the states", "program": "our DFT code", "known_error": "In our tests on 61 crystals, our DFT code and VASP agreed within 0.05 eV on a centre and 1 point on a share nine times in ten, but another choice of orbitals often changes a share by 10 to 60% of itself, and typically moves a centre by 0.1 eV, or by 0.3 for an early metal's d and 0.7 for a metal's p."}, "notes": ["Our DFT code projects the states on free atoms' orbitals, made orthogonal by Löwdin's method, and our own script averages over energy, so counts and shares are approximate.", "A shell's centre is the mean energy of the middle 80% of its filled states, over all its element's atoms, and its marks are the means around their 10% and 90% points. Its count includes its share of the bonds, so a formally empty shell has one too.", "What a shell has below the lowest energy that is counted, as in the 2s bands of N, O and F, is left out, so its count can be short.", "Energies are from the valence-band top, and states are counted down to −12 eV. A shell may have gaps between its marks, so its centre is a mean and needn't be a level. Weight in a distant band can pull a mark far out, and the centre too.", "The shares of the highest filled and the lowest empty state are means over any states that are degenerate with them. Those within 0.3 eV can differ, since a flatter band nearby can outweigh that state.", "The remaining notes are on the crystal's structure and ground state.", "The gap in r²SCAN is typically 20 to 30% too narrow, by our tests."], "caution": "Some of these results are doubtful; see the notes after them.", "structure": {"cell": {"a": 6.862, "b": 21.077, "c": 21.066}, "sites": [["Na", "8a", 0, 0, 0], ["Na", "8a", 0, 0, 0.3711], ["Na", "16b", 0.0057, 0.1736, 0.89], ["Na", "16b", 0.0103, 0.158, 0.5247], ["Be", "8a", 0, 0, 0.2252], ["Be", "16b", 0.0153, 0.1681, 0.685], ["Si", "8a", 0, 0, 0.5191], ["Si", "8a", 0, 0, 0.8593], ["Si", "16b", 0.0059, 0.1839, 0.3717], ["Si", "16b", 0.0114, 0.1498, 0.035], ["O", "16b", 0.0447, 0.4011, 0.5923], ["O", "16b", 0.0478, 0.4386, 0.3128], ["O", "16b", 0.0497, 0.4377, 0.9788], ["O", "16b", 0.0597, 0.2635, 0.8164], ["O", "16b", 0.061, 0.2677, 0.1496], ["O", "16b", 0.0676, 0.2236, 0.4332], ["O", "16b", 0.0784, 0.0552, 0.273], ["O", "16b", 0.0812, 0.1157, 0.6307], ["O", "16b", 0.0817, 0.1098, 0.9749]], "relaxed_in": "r²SCAN", "starting_structure": "a measured one from the Crystallography Open Database"}, "values": {"filled_shells": {"Si 3p": {"electrons_per_atom": 0.9, "centre_eV": -4.12, "lower_mark_eV": -6.5, "upper_mark_eV": -1.5}, "O 2p": {"electrons_per_atom": 5.2, "centre_eV": -2.32, "lower_mark_eV": -5.7, "upper_mark_eV": -0.3}}, "shares_within_0.3_eV_of_the_valence_band_top_percent": {"O 2p": 97, "Si 3p": 1, "the rest": 2}, "shares_within_0.3_eV_of_the_conduction_band_bottom_percent": {"O 2p": 2, "Si 3p": 1, "the rest": 97}, "shares_of_the_highest_filled_state_percent": {"O 2p": 98, "Si 3p": 1, "the rest": 2}, "shares_of_the_lowest_empty_state_percent": {"O 2p": 1, "the rest": 99}}, "ground_state": {"method": "r²SCAN", "program": "our DFT code", "energy_above_hull_meV_per_atom": 0, "magnetic_order": "none"}, "notes_on_the_results": {"notes": ["The rest of the states lies in shells that aren't named, such as most elements' outer s, or in no orbital, as between the atoms. At the conduction-band bottom it is so large that the named shells are a poor description. Most metals' empty p shells aren't projected on, so their neighbours' counts and shares take in part of that weight."]}, "run_times": {"this_property": ["Our DFT code, r²SCAN single point with density of states (66 atoms, 4×4×4 k-mesh, 9×9×9 k-mesh for the density of states): 10 min on 16 vCPUs (AMD EPYC)."]}}